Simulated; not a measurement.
{"formula": "LaH2", "space_group": "Fm-3m", "property": "relaxed structure and ground state", "method": {"name": "HSEsol", "program": "dft", "in_general": "The crystal is relaxed with density functional theory in a plane-wave PAW code, using HSEsol, a hybrid of PBEsol with a quarter of exact exchange at short range, with spin. DFT starts from a learned potential's guess (PET-MAD or PET-OMat) where that lies near the starting structure, and from the starting structure too where the guess goes far. A few collinear magnetic orders are tried wherever a moment survives, and the relaxation keeps the starting symmetry unless such an order lowers it. All this is at 0 K, for perfectly ordered crystals, without zero-point energy, spin–orbit coupling, a Hubbard U or long-range dispersion forces. Here r²SCAN relaxes each crystal first and searches its magnetic orders. HSEsol then relaxes it again on a coarser k-mesh, and its energy is corrected to the usual mesh by the change that r²SCAN shows between the two. In HSE06, where we tested it, that leaves an error of about 2 meV per atom in an insulator, and up to 20 in a metal. Where both functionals give a crystal no moments and a gap of over 0.15 eV, and r²SCAN shows that the coarser mesh displaces its structure, that is corrected in the same way.", "caveats": ["HSEsol keeps HSE06's screening length, which HSE06's authors chose partly by its agreement with 13 solids' measured band gaps."]}, "notes": ["HSEsol began from r²SCAN's result, and ran on a coarser k-mesh. Its energy is corrected to the usual mesh by the change that r²SCAN shows between the two, which in a metal leaves it uncertain by 5 to 20 meV per atom."], "structure": {"cell": {"a": 5.611}, "sites": [["La", "4a", 0, 0, 0], ["H", "8c", 0.25, 0.25, 0.25]], "relaxed_in": "HSEsol", "starting_structure": "a measured one from the Crystallography Open Database", "before_relaxation": {"space_group": "Fm-3m", "cell": {"a": 5.658}, "sites": [["La", "4a", 0, 0, 0], ["H", "8c", 0.25, 0.25, 0.25]]}}, "values": {"volume_Å3_per_atom": 14.72, "density_g_per_cm3": 5.3, "formation_energy_eV_per_atom": -0.777, "band_gap_eV": 0.0, "magnetic_order": "none"}, "measured": ["Measured at an unlisted temperature: a = 5.658 Å (Zeitschrift für Physikalische Chemie (Frankfurt Am Main) 114, 45, 1979; COD 1538926). The relaxed volume is 2.5% smaller."], "notes_on_the_results": {"notes": ["Relaxed LaH₂: space group Fm-3m, 3 atoms in the primitive cell, 14.72 Å³ per atom, 5.30 g/cm³", "Neighbours: La has 8 H at 2.43 Å and 12 La at 3.97 Å [LaH₈ cube]. H has 4 La at 2.43 Å.", "Formation energy: −0.777 eV per atom, from double hcp La (space group P6_3/mmc) and H₂ molecules.", "Magnetism: no moments. No lower state with moments came from a search in r²SCAN.", "r²SCAN had relaxed the crystal to 15.16 Å³ per atom.", "Band gap (HSEsol): none, so it is a metal."]}, "run_times": {"this_calculation": ["r²SCAN single point, 6 runs (3 atoms): from 4 s (9×9×9 k-mesh, light settings) to 6 s (17×17×17 k-mesh) on 4 vCPUs, summing to 29 s.", "r²SCAN relaxation, 2 runs (3 atoms): 3 s (9×9×9 k-mesh, 4 steps) and 10 s (17×17×17 k-mesh, 5 steps) on 4 vCPUs (AMD EPYC).", "HSEsol relaxation (3 atoms, 8×8×8 k-mesh, 5 steps): 52 s on 16 vCPUs (AMD EPYC).", "Together these used 17 vCPU-minutes."]}}